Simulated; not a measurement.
{"formula": "MgHfO3", "space_group": "R3c", "property": "infrared spectrum", "method": {"name": "r²SCAN, from the harmonic vibrations at Γ and the Born charges", "program": "dft", "known_error": "In our tests of r²SCAN on 200 measured infrared and Raman lines of 41 crystals, half of the frequencies were within 1.6% and nine in ten within 7%, soft ones worst, but no intensity was compared with a measurement."}, "notes": ["By symmetry, the optical modes are 4A1 + 9E, seen in both Raman and infrared spectra; and 5A2, seen in neither.", "Only a few kinds of bond are examined in naming a mode's motion, so it may also stretch others.", "The lines are at their harmonic, transverse frequencies. Stability away from Γ wasn't calculated. Intensities are areas, averaged over directions and for a mole of the formula as it's written. A relative one has the largest as 100, and is null where symmetry forbids the line. Brackets give the direction of the field that is absorbed. Only the main shares of the kinetic energy are given.", "The values leave out spin–orbit coupling.", "The remaining notes are on the crystal's structure and ground state.", "The gap in r²SCAN is typically 20 to 30% too narrow, by our tests."], "structure": {"cell": {"a": 5.262, "c": 14.206}, "sites": [["Mg", "6a", 0, 0, 0], ["Hf", "6a", 0, 0, 0.2106], ["O", "18b", 0.0345, 0.3618, 0.2739]], "relaxed_in": "r²SCAN", "starting_structure": "a calculated one, made by putting other elements into a structure from the Materials Project or the Crystallography Open Database and relaxing it with the learned potential PET-OMat"}, "values": {"infrared_active_lines": 13, "strongest_line_cm-1": 408, "its_intensity_km_per_mol": 1116, "total_intensity_km_per_mol": 4693, "highest_polar_longitudinal_frequency_cm-1": 745, "lines": [{"frequency_cm-1": 160, "symmetry": "A2", "relative_intensity": null, "raman_active": false, "kinetic_energy": "Hf 81%, Mg 17%"}, {"frequency_cm-1": 172, "symmetry": "E (⊥ c)", "relative_intensity": 8, "raman_active": true, "kinetic_energy": "Hf 91%"}, {"frequency_cm-1": 236, "symmetry": "A1 (∥ c)", "relative_intensity": 32, "raman_active": true, "kinetic_energy": "O 48%, Hf 28%, Mg 24%"}, {"frequency_cm-1": 249, "symmetry": "E (⊥ c)", "relative_intensity": 57, "raman_active": true, "kinetic_energy": "O 67%, Mg 20%"}, {"frequency_cm-1": 287, "symmetry": "E (⊥ c)", "relative_intensity": 1, "raman_active": true, "kinetic_energy": "O 45%, Mg 39%, Hf 16%"}, {"frequency_cm-1": 299, "symmetry": "E (⊥ c)", "relative_intensity": 3, "raman_active": true, "kinetic_energy": "O 94%"}, {"frequency_cm-1": 303, "symmetry": "A1 (∥ c)", "relative_intensity": 49, "raman_active": true, "kinetic_energy": "Mg 63%, O 37%", "motion": "stretches Mg–O"}, {"frequency_cm-1": 328, "symmetry": "A2", "relative_intensity": null, "raman_active": false, "kinetic_energy": "Mg 71%, O 16%", "motion": "stretches Mg–O"}, {"frequency_cm-1": 363, "symmetry": "E (⊥ c)", "relative_intensity": 46, "raman_active": true, "kinetic_energy": "Mg 72%, O 25%", "motion": "stretches Mg–O"}, {"frequency_cm-1": 408, "symmetry": "E (⊥ c)", "relative_intensity": 100, "raman_active": true, "kinetic_energy": "O 50%, Mg 50%", "motion": "stretches Mg–O"}, {"frequency_cm-1": 410, "symmetry": "A2", "relative_intensity": null, "raman_active": false, "kinetic_energy": "O 86%"}, {"frequency_cm-1": 454, "symmetry": "E (⊥ c)", "relative_intensity": 18, "raman_active": true, "kinetic_energy": "O 98%", "motion": "stretches Hf–O"}, {"frequency_cm-1": 455, "symmetry": "A1 (∥ c)", "relative_intensity": 4, "raman_active": true, "kinetic_energy": "O 98%", "motion": "stretches Mg–O"}, {"frequency_cm-1": 517, "symmetry": "A2", "relative_intensity": null, "raman_active": false, "kinetic_energy": "O 96%", "motion": "stretches Mg–O"}, {"frequency_cm-1": 527, "symmetry": "A1 (∥ c)", "relative_intensity": 50, "raman_active": true, "kinetic_energy": "O 98%", "motion": "stretches Hf–O"}, {"frequency_cm-1": 562, "symmetry": "E (⊥ c)", "relative_intensity": 48, "raman_active": true, "kinetic_energy": "O 98%", "motion": "stretches Hf–O"}, {"frequency_cm-1": 593, "symmetry": "E (⊥ c)", "relative_intensity": 5, "raman_active": true, "kinetic_energy": "O 98%", "motion": "stretches Hf–O"}, {"frequency_cm-1": 762, "symmetry": "A2", "relative_intensity": null, "raman_active": false, "kinetic_energy": "O 100%", "motion": "stretches Hf–O"}]}, "ground_state": {"method": "r²SCAN", "program": "dft", "energy_above_hull_meV_per_atom": 32, "magnetic_order": "none"}, "notes_on_the_results": {"notes": ["The Born charges, as means over directions and each element's atoms, are 2.07 for Mg, 5.20 for Hf and −2.42 for O. A line's dipole needn't follow from the mean Born charges, since their principal values run from −3.77 to −1.61 for O."]}, "run_times": {"this_property": ["r²SCAN DFPT Γ-point phonons, permittivity and Born charges with their ground state (10 atoms, 108 k-points, further k-points of its own for the field's response): 99 s on 4 vCPUs (Intel Xeon Platinum 8259CL)."]}}